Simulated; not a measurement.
{"material": "amorphous Nb₀.₈Ti₀.₂O₂.₀₆N₀.₂₃ on 4H-SiC", "family": "amorphous insulators on GaN and silicon carbide", "design": {"channel": "4H-SiC", "host": "Nb", "guest": "Ti", "share": 0.2, "nitrogen": 0.1}, "what": "band alignment of amorphous Nb₀.₈Ti₀.₂O₂.₀₆N₀.₂₃ on 4H-SiC(0001)", "method": "The line-up is the mean of 10 stacks in r²SCAN, and the insulator's edges are the median of 6 vibrating cells in dielectric-dependent PBE0. All were quenched with the learned potential PET-MAD. The channel's edges are HSE06's, with spin–orbit coupling. The code is our DFT code, but for the channel's lattice and spin–orbit shift and the permittivity, which are VASP's. The interfaces are abrupt, with no interlayer. A stack has a gap if r²SCAN gives it over 0.3 eV at its one k-point. The others are averaged in, and the barriers are unsound if they are the majority. The optical permittivity is from r²SCAN in VASP.", "check_against_measurements": {"summary": "Barriers for holes were compared with 18 photoemission values from three groups, mostly of simple oxides on GaN. A change of insulator within one group's values was 0.63 eV off, against 1.03 eV for predicting no change, but among the metal oxides alone it was hardly better than predicting no change. Barriers for electrons failed the same check (1.6 eV off, no better than no change), and oxynitrides, the interface's own dipole and the other properties are unchecked.", "properties": {"barrier for holes": {"bar": "missed, with an error in a change of 0.63 eV, where 0.5 was allowed and predicting no change gives 1.03", "least_change_taken_as_resolved": "0.65 eV"}}, "failed": {"barrier for electrons": "an error in a change of 1.63 eV, against a bar of 0.50 and 1.60 for predicting no change"}}, "known_limit": "Against 12 measured cases on GaN and SiC, ten of this method's conduction edges were within about 0.8 eV, as often high as low. MgO's was about 3 eV too low, and that of an oxide of Al and Ti 1.5 eV too high. So a change in the barrier for electrons between insulators was no better than predicting none.", "caveats": ["By our own rule, a cell is partly crystallised if its cations' strongest Bragg peak is over half a perfect crystal's. Glassy ones have 0.15 to 0.4 of it, and some lie between.", "The hybrid's gaps of these glasses can miss those of real films by about 2 eV either way. Silica's is 9.9 eV against a measured 8.9 (Afanas'ev and Stesmans, 2000), and MgO's barriers on GaN are 2.3 eV for holes and 0.1 for electrons, against a measured 1.2 and 2.8 (Supardan and colleagues, 2019)."], "percent_of_stacks_with_a_gap": 90.0, "channel_gap_ev": 3.137, "values": {"electron_barrier_ev": -0.42, "hole_barrier_ev": 1.671, "insulator_gap_ev": 4.389}, "standard_errors_of_sampling": {"electron_barrier_ev": 0.056, "hole_barrier_ev": 0.133, "insulator_gap_ev": 0.113}, "partly_crystallised_but_counted_with_the_rest": {"stacks": "1 of 10", "cells_of_the_glass": "0 of 6"}, "definitions": "The barrier for holes is the channel's valence edge less the insulator's, and that for electrons is the insulator's conduction edge less the channel's. By our own rule, the glass's valence edge passes over one filled level for every 20 anions, which in oxides usually puts it 0.2 to 0.7 eV under the highest, and with nitrogen can put it further. Its conduction edge passes over up to as many empty levels that are spread over fewer than ten atoms.", "run_times": ["r²SCAN and HSE06 on the channel's crystal in our DFT code (8 atoms): 8 s on 16 vCPUs (Intel Xeon).", "melt, quench and vibrations of the glass with PET-MAD, 6 runs (102 atoms): 1,437 to 2,042 s each on 4 vCPUs (AMD EPYC, Intel Xeon).", "r²SCAN relaxation of the glass in our DFT code, 6 runs (102 atoms): 473 to 756 s each on 16 vCPUs (AMD EPYC, Intel Xeon).", "levels of the glass in our DFT code, once with HSE06 and twice with dielectric-dependent PBE0, 6 runs (102 atoms): 294 to 626 s each on 16 vCPUs (AMD EPYC, Intel Xeon).", "melt and quench of the insulator on the channel with PET-MAD, 10 runs (278 atoms): 793 to 4,846 s each on 16 vCPUs (AMD EPYC, Intel Xeon).", "r²SCAN relaxation of the stack in our DFT code, 10 runs (374 atoms): 281 to 1,513 s each on 16 vCPUs (AMD EPYC, Intel Xeon)."]}